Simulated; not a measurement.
{"formula": "BaLa2VN4", "space_group": "Cmcm", "property": "orbital make-up of the electronic states", "method": {"name": "r²SCAN, with Löwdin's projections of the states", "program": "our DFT code", "known_error": "In our tests on 61 crystals, our DFT code and VASP agreed within 0.05 eV on a centre and 1 point on a share nine times in ten, but another choice of orbitals often changes a share by 10 to 60% of itself, and typically moves a centre by 0.1 eV, or by 0.3 for an early metal's d and 0.7 for a metal's p."}, "notes": ["Our DFT code projects the states on free atoms' orbitals, made orthogonal by Löwdin's method, and our own script averages over energy, so counts and shares are approximate.", "A shell's centre is the mean energy of the middle 80% of its filled states, over all its element's atoms, and its marks are the means around their 10% and 90% points. Its count includes its share of the bonds, so a formally empty shell has one too.", "What a shell has below the lowest energy that is counted, as in the 2s bands of N, O and F, is left out, so its count can be short.", "Energies are from the Fermi level, and states are counted down to −12 eV, or −17 for Ba 5p. A shell may have gaps between its marks, so its centre is a mean and needn't be a level. Weight in a distant band can pull a mark far out, and the centre too.", "Densities of states are of both spins, and are converged to about 5%, except beside narrow peaks and in dips. Those at the Fermi level are averaged over about 0.1 eV, so beside a steep edge they take in its tail.", "The rest of the states lies in shells that aren't named, such as most elements' outer s, or in no orbital, as between the atoms. Most metals' empty p shells aren't projected on, so their neighbours' counts and shares take in part of that weight.", "The empty d shell of Ba is projected on for the shares, and not for the counts.", "The d shells of Ba and La are wide enough to take in part of the neighbours' states, so their weight in the filled states and at the Fermi level can be too high.", "The f shell of La is empty in the free atom, so its count is mixed in from other states, and its weight in the filled states and at the Fermi level depends much on the projection.", "These states are calculated without spin–orbit coupling, which would split Ba 5p."], "caution": "The crystal's structure or ground state is in some doubt; see the notes after the results.", "structure": {"cell": {"a": 3.579, "b": 12.758, "c": 12.47}, "sites": [["Ba", "4c", 0, 0.09, 0.25], ["La", "8f", 0, 0.3697, 0.0411], ["V", "4c", 0, 0.8193, 0.25], ["N", "4a", 0, 0, 0], ["N", "4c", 0, 0.3897, 0.25], ["N", "8f", 0, 0.2592, 0.6328]], "relaxed_in": "r²SCAN", "starting_structure": "a calculated one from the Alexandria database"}, "values": {"filled_shells": {"Ba 5p": {"electrons_per_atom": 5.9, "centre_eV": -14.25, "lower_mark_eV": -15.2, "upper_mark_eV": -13.6}, "La 5d": {"electrons_per_atom": 1.5, "centre_eV": -3.23, "lower_mark_eV": -4.8, "upper_mark_eV": -0.8}, "La 4f": {"electrons_per_atom": 0.2, "centre_eV": -2.83, "lower_mark_eV": -4.4, "upper_mark_eV": -1.4}, "V 3d": {"electrons_per_atom": 3.2, "centre_eV": -4.2, "lower_mark_eV": -5.0, "upper_mark_eV": -1.3}, "N 2p": {"electrons_per_atom": 4.1, "centre_eV": -3.58, "lower_mark_eV": -4.9, "upper_mark_eV": -2.2}}, "states_at_the_fermi_level_per_eV_per_atom": 0.4, "mean_states_per_eV_per_atom_in_ranges_from_the_fermi_level": {"−1.5 to 0 eV": 0.083, "−0.3 to 0 eV": 0.32, "0 to 0.3 eV": 0.49, "0 to 1.5 eV": 0.61}, "shares_at_the_fermi_level_percent": {"V 3d": 34, "La 5d": 33, "Ba 5d": 15, "N 2p": 11, "La 4f": 4, "the rest": 4}, "states_at_the_fermi_level_per_eV_per_atom_of_its_element": {"Ba 5d": 0.46, "La 5d": 0.52, "La 4f": 0.061, "V 3d": 1.07, "N 2p": 0.089}}, "ground_state": {"method": "r²SCAN", "program": "our DFT code", "energy_above_hull_meV_per_atom": 86, "magnetic_order": "ferromagnetic", "kind_of_order_is_decided_in_this_method": false}, "notes_on_the_results": {"notes": ["Within 1.5 eV of the Fermi level the density of states, per eV and atom and averaged over about 0.1 eV, is highest (0.82) at +0.80 eV. Unaveraged, it is under 0.002, as in a gap or a very light band, from about −1.73 to −0.73 eV.", "The remaining notes are on the crystal's structure and ground state.", "The magnetic order is undecided, since the lowest states are too close to rank with confidence. DFT often gives a metal weak moments that the real one lacks, so this one's may not be real."]}, "run_times": {"this_property": ["Our DFT code, r²SCAN single point with density of states, 2 runs (16 atoms, 300 k-points, 2,166-point k-mesh for the density of states, spin-polarised): 3.6 to 4.1 min each on 16 vCPUs (Intel Xeon).", "Of these, the runs added for the analysis of the shells (methods run: r²SCAN) used 58 vCPU-minutes.", "Of these, the runs added for the analysis of the Fermi level (methods run: r²SCAN) used 66 vCPU-minutes.", "A calculation may also rest on runs that weren't added for it."]}}